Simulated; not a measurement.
{"formula": "SrCaSe2", "space_group": "P4/nmm", "property": "point defect", "of": {"defect": "La on Ca's site"}, "method": {"name": "DD-RSH-CAM supercell at one k-point, with the atoms held where r²SCAN+rVV10 left them after a search in PBEsol, and corrected for its size", "program": "VASP 6.6.1, with our DFT code for the band gap and the permittivities, and pydefect 0.10.1 for the correction", "known_error": "Seventeen donors' levels were 0.19 eV from measured ones on average, but the six deeper than 0.1 eV were 0.4 off and the worst 1.7."}, "notes": ["Charges from +1 to −3 were calculated, in a supercell of 48 atoms whose images lie 9.6 Å apart. There, at one mean-value k-point, away from Γ, VASP relaxed 18 defect structures with PBEsol, and then, with r²SCAN+rVV10, the best at each charge that the defect held. A relaxation stops, often at its first step in the second functional, once it is predicted to gain under 4 meV more in the first or 8 meV in the second, and that gain is counted. One that runs out of steps may have up to 50 meV left. The size correction (after Kumagai and Oba) uses a static permittivity of 10.7 to 11.3 by axis.", "VASP then ran DD-RSH-CAM on four of the defect's structures and on the perfect cell, with the atoms held. Those are the states that were stable in r²SCAN or might become so, with any other spin that lay lowest in PBEsol but that neither of the two could hold, and the hybrid hasn't tested any other charge. The valence-band top is the perfect cell's highest level, moved by r²SCAN's step from its k-point to the true top, and the gap of 3.6 eV is DD-RSH-CAM's by our DFT code. DD-RSH-CAM's share of exact exchange falls from 100% at short range to 20% at long range, which is the inverse of the crystal's electronic permittivity, and is half way between at 0.4 Å.", "Only the nearest neighbours are listed, so longer bonds may be left out.", "The remaining notes are on the crystal's structure and ground state.", "The gap in r²SCAN+rVV10 is typically 20 to 30% too narrow, by our tests."], "caution": "Some of these results are doubtful; see the notes after them.", "values": {"host_band_gap_eV": 3.62, "stable_charges": [1, 0], "further_charges_may_be_stable": true, "transition_levels": [{"charges": "+1/0", "above_valence_band_eV": 3.45, "below_conduction_band_eV": 0.17}]}, "structure": {"origin_choice": 2, "cell": {"a": 4.31, "c": 12.135}, "sites": [["Sr", "2c", 0.25, 0.25, 0.1284], ["Ca", "2c", 0.25, 0.25, 0.6216], ["Se", "2c", 0.25, 0.25, 0.3809], ["Se", "2c", 0.25, 0.25, 0.8688]], "relaxed_in": "r²SCAN+rVV10", "starting_structure": "a calculated one from the Open Quantum Materials Database"}, "ground_state": {"method": "r²SCAN+rVV10", "program": "our DFT code", "energy_above_hull_meV_per_atom": 20, "magnetic_order": "none"}, "notes_on_the_results": {"notes": ["As the Fermi level rises through the gap, the defect's charge goes from +1 to 0. (+1/0) lies 3.45 eV above the valence-band top and 0.17 eV below the conduction-band bottom. No negative state was found to be stable in the gap (though the crossing (0/−1) lies only 0.19 eV inside the conduction band).", "Counting from the valence-band top, the study from r²SCAN+rVV10's energies, in HSE06's gap of 3.0 eV, has (+1/0) shallow, about 0.043 eV from the conduction-band bottom by a hydrogen-like model.", "At a charge of +1, it has 6 Se at 2.94 to 3.03 Å, where Ca had 6 Se at 2.92 to 3.05 Å. At a charge of 0, with one unpaired electron and 54% of the atoms' spin on one La, it has 6 Se at 2.96 to 3.06 Å, where Ca had 6 Se at 2.92 to 3.05 Å.", "In DD-RSH-CAM some of the charge is in a band at a charge of −2, so that state is left out.", "Where La has a partly filled d or f shell, its levels are less sure, since its structures and spins come from semilocal functionals, and a hybrid too can misplace such a shell. At a charge of −1 the extra electrons spread widely from each of the search's usual starting structures that settled in PBEsol, whose conduction band lies too low. So four distorted starting structures were relaxed again at a k-point where that band lies 0.38 eV higher. None gave a settled structure with those electrons localised in the gap. A DX centre isn't ruled out.", "The remaining notes are on the crystal's structure and ground state.", "Another structure of this formula, one from Alexandria in space group R-3m, lies 10 meV per atom below the crystal."]}, "run_times": {"this_property": ["Our DFT code, r²SCAN DFPT permittivity and Born charges with their ground state (8 atoms, 100 k-points, further k-points of its own for the field's response): 14 s on 16 vCPUs (AMD EPYC).", "Our DFT code, RPA@r²SCAN dielectric matrix at one q-point with its ground state (8 atoms, 4 k-points, 941 empty bands, 150 eV screening cutoff): 25 s on 16 vCPUs (Intel Xeon).", "Our DFT code, DD-RSH-CAM single point (8 atoms, 50 k-points): 23 s on 16 vCPUs (AMD EPYC).", "Our DFT code, DD-RSH-CAM's screened stand-in single point with band energies (8 atoms, 50 k-points, bands at 2 k-points): 75 s on 16 vCPUs (Intel Xeon).", "Our DFT code, r²SCAN single point, 2 runs (8 atoms): 6 s (50 k-points) and 8 s (243 k-points) on 4 vCPUs (AMD EPYC).", "Our DFT code, r²SCAN single point with band energies, 4 runs (8 atoms): from 6 s (50 k-points, bands at 5 k-points) to 13 s (50 k-points, bands at 40 k-points) on 4 vCPUs (AMD EPYC), summing to 35 s.", "Our DFT code, HSE06 single point with band energies (8 atoms, 50 k-points, bands at 2 k-points): 43 s on 16 vCPUs (AMD EPYC).", "Our DFT code, r²SCAN DFPT Γ-point phonons, permittivity and Born charges with their ground state (8 atoms, 100 k-points, further k-points of its own for the field's response): 31 s on 16 vCPUs (AMD EPYC).", "pydefect, finite-size charge corrections, 23 runs: 2 to 3 s each on 4 vCPUs, summing to 52 s.", "Its runs, timed or not, include those on the perfect crystal, and the semilocal search for the defect's structures."]}}